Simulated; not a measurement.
{"subject": "Diffusion of one Ge adatom on Ir(100)", "series": ["Adatoms on Ir(100), in which the adatom changes", "Ge adatoms on metals' fcc (100) faces, in which the substrate's metal changes"], "substrate": "The cell has Ir₈₀ and one adatom, in 10.84 × 10.84 Å at 90°, and is 23.2 Å high. It was cut from the fcc crystal (a = 3.834 Å in r²SCAN+rVV10), with close-packed rows along x, and its lowest 32 atoms are held. The clean slab was relaxed in each semilocal method, also from one random shake, which found nothing lower by over 0.02 eV. No other reconstruction was tried, whatever the real face does.", "method": {"r²SCAN+rVV10": "Plane-wave PAW in the DFT code, with a cutoff of 570 eV (the middle of a smooth one), 3 × 3 k-points centred on Γ, Gaussian smearing of 0.15 eV extrapolated to zero, and a dipole correction. Sites and saddles were run without spin, unless a test of each found a lower magnetic state. Each site and saddle is converged to 0.03 eV/Å on DFT's own forces, and each saddle's DFT curvature along its path is negative or nearly zero, unless a doubt says otherwise. Forces had an SCF tolerance of 1e-6 eV an atom, which is looser than the default. Each energy had the default, and the program's search for lower electronic states.", "PBEsol": "Converged in the same way at its own lattice constant (-0.1%), with a cutoff of 420 eV. Its points began at r²SCAN+rVV10's, and it had no search of its own for other sites or paths.", "RPBE": "Converged in the same way at its own lattice constant (+1.4%), with a cutoff of 420 eV. Its points began at r²SCAN+rVV10's, and it had no search of its own for other sites or paths.", "search": "The learned potential PET-MAD-S v1.6.0 and then PET-OMAD-S v1.0.0, corrected to this case's 15 r²SCAN+rVV10 points, proposed the structures. From 5 unlike places it found 1 site and traced 1 path between sites, and 2 exchanges with one surface atom, of which DFT followed the lowest if it came within about 0.6 eV of the hops. Every energy here is DFT's, but which sites a saddle joins, and the stability of each point in other directions, rest on that corrected potential.", "left_out": "The energies have no zero-point or thermal part, and no spin–orbit coupling. The cell is neutral, and the surface has no defects but those named."}, "known_errors": ["Against 87 measured barriers on flat faces, mostly of metals, r²SCAN+rVV10's median error is 26% (0.08 eV), more often too high than too low, which misses our mark of 20%. Between cases that share an adatom or a substrate and differ by over 0.1 eV, it has the right order in 169 of 186 pairs, with a mean error of 47% of the mean difference. The measurements have errors too, and those of different laboratories sometimes differ severalfold. On the 67 that all three have, the median errors are 25% in r²SCAN+rVV10, 26% in PBEsol and 19% in RPBE.", "Against 26 measured adsorption energies of metal atoms, nearly all on metals, r²SCAN+rVV10's median error is 26% (0.53 eV; always guessing the measured median gives 15%), and it binds too strongly in 21. That misses our mark of 10%.", "A harder search from other starts, begun on another potential, was made for 24 random cases of this sort. It changed none of 31 barriers by over 0.03 eV, and 2 more had a value in only one of the searches. Rearranged structures are only met by chance, and it met one over 0.1 eV below the usual search's lowest in 1 of those cases. In one its lowest site was 1.6 eV (20%) higher.", "In 15 random cases on flat metals, two more layers with a finer k-mesh and more vacuum changed barriers by a mean of 0.01 eV (2% of their mean size) and at most 0.03 eV, and adsorption energies by a mean of 0.04 eV (1% or less of their mean size) and at most 0.14 eV. In 1 case the larger cell gave no barrier. In one more the two cells' lowest sites were unlike structures, 2.8 eV apart.", "In 11 random cases on flat metals, a wider cell changed barriers by a mean of 0.01 eV (3% of their mean size) and at most 0.07 eV, and adsorption energies by a mean of 0.04 eV (1% of their mean size) and at most 0.11 eV. In one more the two cells' lowest sites were unlike structures, 1.1 eV apart."], "meanings": "An adsorption energy is from the clean slab and the free atom, and is negative where the atom binds. A barrier for hopping is the highest saddle on the lowest route that was found from the adatom's lowest site to a copy of it, less that site's energy. A structure counts as rearranged, and not as a site, if an atom of the slab has left its place, or if the adatom lies over 2 Å below where it would touch the slab from above (by covalent radii).", "energies_eV": {"barrier for hopping, in the easiest direction": {"r²SCAN+rVV10": 0.937, "PBEsol": 0.941, "RPBE": 0.782}, "adsorption energy": {"r²SCAN+rVV10": -6.43, "PBEsol": -6.472, "RPBE": -5.426}}, "not_found": ["The barrier for exchange with a surface atom isn't given in r²SCAN+rVV10, PBEsol and RPBE, as r²SCAN+rVV10's lowest route ends halfway, with the two atoms sharing one place, and the rest of the way may be far higher. That route's top lies 1.48, 1.61 and 1.34 eV above the site.", "The energy after an exchange from the adatom's lowest site isn't given in r²SCAN+rVV10, as that exchange was followed only halfway."], "agreement_between_methods": ["The barrier for hopping spans 0.159 eV among these 3 methods, or 18% of their mean size.", "The adsorption energy spans 1.046 eV among these 3 methods, or 17% of their mean size.", "They agree on the sign of each energy that more than one of them gives."], "rates_per_second": {"about": "At 25, 100, 250 and 400 °C, for crossing one copy of that saddle from the site that its barrier counts from, by transition-state theory with no tunnelling or recrossing. Every method takes r²SCAN+rVV10's prefactors, which treat the adatom alone, on a held slab, as a quantum harmonic oscillator. The prefactors haven't been checked against measurements, and an error of 0.1 eV in a barrier changes a rate 49-fold at 25 °C and 5.6-fold at 400 °C.", "hopping, in the easiest direction": {"prefactor": "4.2e12, 4.2e12, 4.2e12, 4.2e12 (from vibrations of 4.4, 4.4 and 5.4 THz at the site, and 3.6 and 6.8 THz across the saddle)", "r²SCAN+rVV10": "6.1e-4, 9.3e-1, 3.9e3, 4.0e5", "PBEsol": "5.2e-4, 8.2e-1, 3.6e3, 3.8e5", "RPBE": "2.5e-1, 1.1e2, 1.2e5, 5.8e6", "fastest_over_slowest": "4.9e2, 1.4e2, 34, 16"}}, "routes_in_r²SCAN+rVV10": {"barrier for hopping, in the easiest direction": "Routes of this height span the whole plane. On the corrected potential one of them has 1 move, of 2.7 Å, and advances by (0.0, -2.7) Å."}, "sites_and_saddles_in_r²SCAN+rVV10": {"lowest site": {"place": "a fourfold hollow", "nearest_neighbours_A": "4 Ir at 2.51", "height_over_the_clean_slab's_outermost_atom_A": 1.63, "most_displaced_atom_of_the_slab": "Ir, by 0.05 Å", "adatom's_Bader_charge_e": 0.44, "adatom's_Hirshfeld_moment_muB": 0.0, "change_in_the_work_function_eV": -0.16, "atoms_around_the_adatom_A": "Ge 0.00 0.00 0.00; Ir 1.38 1.38 -1.59; Ir 1.38 -1.38 -1.59; Ir -1.38 1.38 -1.59; Ir -1.38 -1.38 -1.59; Ir 0.00 0.00 -3.43"}, "saddle of the hop": {"energy_over_the_lowest_site_eV": 0.937, "place": "a bridge", "nearest_neighbours_A": "2 Ir at 2.41", "height_over_the_clean_slab's_outermost_atom_A": 2.02, "most_displaced_atom_of_the_slab": "Ir, by 0.03 Å", "adatom's_Bader_charge_e": 0.53, "adatom's_Hirshfeld_moment_muB": 0.0, "change_in_the_work_function_eV": -0.23, "adatom's_rough_share_of_the_motion_along_the_path": 0.99, "atoms_around_the_adatom_A": "Ge 0.00 0.00 0.00; Ir -1.36 0.00 -1.99; Ir 1.36 0.00 -1.99; Ir -1.36 2.72 -2.02; Ir 1.36 2.72 -2.02; Ir -1.36 -2.72 -2.02; Ir 1.36 -2.72 -2.02; Ir 0.00 1.36 -3.82; Ir 0.00 -1.36 -3.82"}, "saddle of the exchange, whose barrier isn't given": {"energy_over_the_lowest_site_eV": 1.483, "nearest_neighbours_A": "3 Ir at 2.40, 1 Ir at 2.65", "height_over_the_clean_slab's_outermost_atom_A": 1.29, "most_displaced_atom_of_the_slab": "Ir, by 1.41 Å, with its neighbours 1 Ge at 2.40, 2 Ir at 2.43 Å", "adatom's_Bader_charge_e": 0.45, "adatom's_Hirshfeld_moment_muB": 0.0, "change_in_the_work_function_eV": -0.16, "adatom's_rough_share_of_the_motion_along_the_path": 0.21, "atoms_around_the_adatom_A": "Ge 0.00 0.00 0.00; Ir -1.72 -1.12 -1.25; Ir 1.12 1.72 -1.25; Ir 1.69 -1.69 -0.21; Ir -1.65 1.65 -1.25; Ir -0.29 0.29 -3.06; Ir 2.41 0.31 -3.09; Ir -0.31 -2.41 -3.09; Ir 3.77 -1.03 -1.27; Ir 1.03 -3.77 -1.27"}, "halfway structure of the exchange": {"energy_over_the_lowest_site_eV": 1.299, "nearest_neighbours_A": "1 Ir at 2.38, 2 Ir at 2.41", "height_over_the_clean_slab's_outermost_atom_A": 1.06, "most_displaced_atom_of_the_slab": "Ir, by 1.96 Å, with its neighbours 1 Ge at 2.38, 2 Ir at 2.43, 1 Ir at 2.89 Å", "adatom's_Bader_charge_e": 0.6, "adatom's_Hirshfeld_moment_muB": 0.01, "cell's_moment_muB": 0.68, "change_in_the_work_function_eV": -0.27, "atoms_around_the_adatom_A": "Ge 0.00 0.00 0.00; Ir 1.66 -1.66 0.37; Ir -2.05 -0.73 -1.04; Ir 0.73 2.05 -1.04; Ir -0.63 0.63 -2.84; Ir -2.00 2.00 -1.05; Ir 2.06 0.63 -2.85; Ir -0.63 -2.06 -2.85; Ir 0.73 -3.40 -1.04; Ir 3.40 -0.73 -1.04; Ir 3.42 2.00 -1.07; Ir -2.00 -3.42 -1.07; Ir 2.06 -2.06 -2.90"}}, "clean_surface": {"work_function_eV": {"r²SCAN+rVV10": 5.73, "PBEsol": 5.68, "RPBE": 5.4}, "top_layer's_d_band_centre_from_the_Fermi_level_eV": {"r²SCAN+rVV10": {"Ir": -2.19}}}, "free_atom": {"moment_muB": {"r²SCAN+rVV10": 2.0, "PBEsol": 2.0, "RPBE": 2.0}}, "run_times": ["r²SCAN+rVV10 relaxation of a bulk metal in the DFT code (1 atoms): 12 s on 8 vCPUs (AMD EPYC).", "r²SCAN+rVV10 relaxation of a clean slab (80 atoms): 676 s on 16 vCPUs (AMD EPYC).", "search for sites and paths on the learned potential PET-MAD-S v1.6.0 (81 atoms): 115 s on 8 vCPUs (Intel Xeon).", "r²SCAN+rVV10 single points that steer the search in the DFT code, 2 runs (81 atoms): 9 to 21 s each on one H100.", "search for sites and paths on the learned potential PET-OMAD-S v1.0.0, corrected to the DFT points so far, 2 runs (81 atoms): 116 to 196 s each on 8 vCPUs (AMD EPYC, Intel Xeon).", "r²SCAN+rVV10 points that settle a minimum, and its search for lower states, in the DFT code, 2 runs (81 atoms): 49 to 94 s each on one H100.", "r²SCAN+rVV10 points that settle a saddle, and its search for lower states, in the DFT code, 2 runs (81 atoms): 57 to 70 s each on one H100.", "r²SCAN+rVV10 single point of a clean slab, with the search for lower states, in the DFT code (80 atoms): 773 s on 16 vCPUs (AMD EPYC).", "r²SCAN+rVV10 states of a free atom in the DFT code (1 atoms): 449 s on 8 vCPUs (Intel Xeon).", "r²SCAN+rVV10 single points for the adatom's vibrations in the DFT code, 2 runs (81 atoms): 27 s each on one H100.", "PBEsol relaxation of a bulk metal in the DFT code (1 atoms): 8 s on 8 vCPUs (AMD EPYC).", "PBEsol relaxation of a clean slab, 2 runs (80 atoms): 42 to 250 s each on 16 vCPUs (AMD EPYC).", "PBEsol single point of a clean slab, with the search for lower states, in the DFT code (80 atoms): 277 s on 16 vCPUs (AMD EPYC).", "PBEsol states of a free atom in the DFT code (1 atoms): 44 s on 8 vCPUs (Intel Xeon).", "PBEsol points that settle a minimum, and its search for lower states, in the DFT code (81 atoms): 30 s on one H100.", "PBEsol points that settle a saddle, and its search for lower states, in the DFT code, 2 runs (81 atoms): 32 s each on one H100.", "RPBE relaxation of a bulk metal in the DFT code (1 atoms): 9 s on 8 vCPUs (AMD EPYC).", "RPBE relaxation of a clean slab, 2 runs (80 atoms): 30 to 284 s each on 16 vCPUs (AMD EPYC).", "RPBE single point of a clean slab, with the search for lower states, in the DFT code (80 atoms): 300 s on 16 vCPUs (AMD EPYC).", "RPBE states of a free atom in the DFT code (1 atoms): 73 s on 8 vCPUs (AMD EPYC 9755).", "RPBE points that settle a minimum, and its search for lower states, in the DFT code (81 atoms): 40 s on one H100.", "RPBE points that settle a saddle, and its search for lower states, in the DFT code, 2 runs (81 atoms): 31 to 42 s each on one H100."]}